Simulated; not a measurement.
{"formula": "Co2VGa", "space_group": "Fm-3m", "property": "relaxed structure and ground state", "method": {"name": "LDA", "program": "dft", "in_general": "The crystal is relaxed with density functional theory in a plane-wave PAW code, using LDA, the local density approximation, with spin. DFT starts from a learned potential's guess (PET-MAD or PET-OMat) where that lies near the starting structure, and from the starting structure too where the guess goes far. A few collinear magnetic orders are tried wherever a moment survives, and the relaxation keeps the starting symmetry unless such an order lowers it. All this is at 0 K, for perfectly ordered crystals, without zero-point energy, spin–orbit coupling, a Hubbard U or long-range dispersion forces.", "caveats": ["Its PAW files were made for PBE, and in tests two programs' LDA formation energies typically differed by 0.01 eV per atom, and by 0.02 in oxides."]}, "values": {"volume_Å3_per_atom": 11.12, "density_g_per_cm3": 8.91, "formation_energy_eV_per_atom": -0.351, "band_gap_eV": 0.0, "magnetic_order": "ferromagnetic", "net_spin_moment_μB_per_formula_unit": 1.94, "largest_atomic_spin_moment_μB": 0.84}, "structure": {"cell": {"a": 5.624}, "sites": [["Co", "8c", 0.25, 0.25, 0.25], ["V", "4a", 0, 0, 0], ["Ga", "4b", 0.5, 0.5, 0.5]], "relaxed_in": "LDA", "starting_structure": "a measured one from the Crystallography Open Database", "before_relaxation": {"space_group": "Fm-3m", "cell": {"a": 5.782}, "sites": [["Co", "8c", 0.25, 0.25, 0.25], ["V", "4a", 0, 0, 0], ["Ga", "4b", 0.5, 0.5, 0.5]]}}, "measured": ["Measured at an unlisted temperature: a = 5.782 Å (Dopovidi Akademii Nauk Ukrains'koi RSR, page 1329, 1962; COD 1524871). The relaxed volume is 8.0% smaller."], "notes_on_the_results": {"notes": ["Relaxed Co₂VGa: space group Fm-3m, 4 atoms in the primitive cell, 11.12 Å³ per atom, 8.91 g/cm³", "Neighbours: Co has 4 Ga at 2.44 Å, 4 V at 2.44 Å and 6 Co at 2.81 Å. V has 8 Co at 2.44 Å and 6 Ga at 2.81 Å. Ga has 8 Co at 2.44 Å and 6 V at 2.81 Å. The shortest V–V distance is 3.98 Å and Ga–Ga 3.98 Å.", "Formation energy: −0.351 eV per atom, from ferromagnetic hcp Co (space group P6_3/mmc), bcc V (space group Im-3m) and α-Ga (space group Cmce).", "Magnetism: ferromagnetic, with a net moment of 1.94 μB per formula unit (μ₀M = 0.508 T). The moments within atomic spheres, whose radii are about 0.4 of each atom's shortest bond and so grow with it, are Co 0.84, V 0.26 μB.", "This is the lowest state found from eight collinear starts. On the structure relaxed from parallel spins, rougher runs with fewer k-points give the states these energies in meV per Co, by the share of Co–Co pairs that are opposed: parallel, 0; 1/6 at 2.81 Å (0.7 μB on Co), +30; half at 2.81 Å (0.5 μB on Co), +37; 2/3 at 2.81 Å (0.5 μB on Co), +40. An order that turns over less often, as with two layers up and two down, or unevenly, as with one spin in four, lies closer to parallel spins, at +30 meV per Co in the rougher runs, but isn't counted as the best other state. At least one more order whose period is longer than the shortest in its direction lies closer too, and isn't counted either. The list leaves out further states, from +40 up.", "Band gap (LDA): none, so it is a metal. The density of states at the Fermi level, averaged over about 0.1 eV, is 0.65 per eV per atom. Its spin polarisation is 53%, in favour of the majority spin. It isn't a half-metal: the minority spin has a gap of 0.11 eV, but the Fermi level lies 0.09 eV above it."]}, "run_times": {"this_calculation": ["LDA single point, 9 runs: from 5 s (4 atoms, 6×6×6 k-mesh, spin-polarised) to 26 s (16 atoms, 256 k-points, spin-polarised, light settings) on 4 vCPUs (Intel Xeon), summing to 94 s.", "LDA relaxation, 4 runs (4 atoms): from 4 s (1,024 k-points, 5 steps) to 11 s (17×17×17 k-mesh, spin-polarised, 2 steps) on 4 vCPUs (Intel Xeon), summing to 30 s.", "LDA single point, 2 runs (4 atoms, 9×9×9 k-mesh, spin-polarised, light settings): 9 to 24 s each on 4 vCPUs (Intel Xeon).", "LDA relaxation, 2 runs (8 atoms, 400 k-points, spin-polarised, 7 steps): 2.0 to 2.1 min each on 4 vCPUs (Intel Xeon).", "LDA single point with band energies, 3 runs (4 atoms, 17×17×17 k-mesh, spin-polarised): from 7 s (bands at 2 k-points) to 9 s (bands at 177 k-points) on 4 vCPUs (Intel Xeon), summing to 24 s.", "Together these used 29 vCPU-minutes."]}}